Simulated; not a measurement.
{"formula": "Mg2Sn3O8", "space_group": "P6_3mc", "property": "refractive index and optical absorption", "method": {"name": "r²SCAN by independent particles, moved to HSE06's gap, without excitons, local fields, phonons or spin–orbit coupling", "program": "dft", "known_error": "In our tests on 54 crystals with direct gaps over 1.2 eV, it missed the refractive index measured below the gap by 3% on average, while Abbe numbers were about a quarter too high, and absorption near the edge was often only half the measured."}, "notes": ["The onsets share the error of HSE06's gap. In our tests on 31 oxides and halides of Zn, Cd, Ga, In, Ge, Sn or Sb, HSE06's gap was nearly always narrower than the measured one, by 0.55 eV on average.", "The remaining notes are on the crystal's structure and ground state.", "The gap in r²SCAN is typically 20 to 30% too narrow, by our tests."], "caution": "The crystal's structure or ground state is in some doubt; see the notes after the results.", "structure": {"cell": {"a": 6.245, "c": 9.33}, "sites": [["Mg", "2b", "1/3", "2/3", 0], ["Mg", "2b", "1/3", "2/3", 0.3733], ["Sn", "6c", 0.1644, 0.8356, 0.6597], ["O", "2a", 0, 0, 0.0455], ["O", "2b", "1/3", "2/3", 0.7798], ["O", "6c", 0.1692, 0.8308, 0.2618], ["O", "6c", 0.4817, 0.5183, 0.5326]], "relaxed_in": "r²SCAN", "starting_structure": "a calculated one from the Materials Project"}, "values": {"refractive_index_at_long_wavelengths": 1.84, "electronic_permittivity": 3.37, "refractive_index_at_589_nm": 1.87, "refractive_index_at_589_nm_by_polarisation": {"across c": 1.89, "along c": 1.81}, "birefringence_at_long_wavelengths": 0.078, "birefringence_at_589_nm": 0.079, "abbe_number": 39, "onset_of_direct_absorption_at_1_per_μm_eV": 4.15, "onset_above_band_gap_eV": 0.19, "onset_of_direct_absorption_at_10_per_μm_eV": 5.36, "direct_absorption_at_589_nm_per_μm": 0, "efficiency_of_an_ideal_solar_cell_0.5_μm_thick_by_direct_absorption_percent": 0.0}, "ground_state": {"method": "r²SCAN", "program": "dft", "energy_above_hull_meV_per_atom": 67, "magnetic_order": "none"}, "notes_on_the_results": {"notes": ["Every transition is moved up by 1.08 eV, which makes the least direct gap 3.96 eV, as in HSE06. That is also its band gap.", "The transition across r²SCAN's least direct gap, at Γ, is forbidden or nearly so: its Kane energy 2|p|²/m is under 0.01 eV. The first transition at that point whose mean Kane energy is 1 eV or more lies 0.12 eV higher.", "Some polarisation reaches 1 per μm at 4.09 eV, and at 4.33 eV all of them do, a spread of 0.23 eV. By axis, it is first reached at 4.33 eV across c and 4.09 eV along c.", "Up to 11 eV, the mean ε₂, smoothed, has a peak of 5.4 at 10.3 eV.", "The remaining notes are on the crystal's structure and ground state.", "Learned potentials relaxed some other structures of this formula and put them higher, and DFT didn't calculate them, so one may still be lower."]}, "run_times": {"this_property": ["HSE06 single point (26 atoms, 48 k-points): 35 s on 16 vCPUs (AMD EPYC).", "r²SCAN single point with independent-particle optics, 2 runs (26 atoms, 75 k-points): 17 s (1 k-point for the optics, 39 empty bands) and 11 min (72 empty bands) on 4 vCPUs (AMD EPYC).", "Together these used 56 vCPU-minutes."]}}